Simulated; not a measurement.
{"formula": "Zr3PdPt2ZnGa2", "space_group": "Amm2", "property": "relaxed structure and formation energy", "method": {"name": "r²SCAN", "program": "dft", "known_error": "On alloys and other crystals with few anions or none in our tests, it missed measured formation enthalpies by 0.05 eV per atom and volumes by 1.5% on average. Its competing phases and elements may have used one too. Put on one zero, their energies agreed within 0.13 meV per atom in nine of ten, but about one magnetic run in fifty ended in another state."}, "notes": ["A learned potential took the relaxation's first steps, and DFT finished it. No distortion of lower symmetry was looked for, except any that an order of spins or orbitals brings, so the crystal may be unstable against one.", "The values with spin–orbit coupling rest on a further run, with no atom moved. All the others leave it out.", "The hull is built from a list of measured and predicted phases of these elements, in the same method. Most of those were relaxed by a learned potential and then loosely by DFT, which in a few left the potential's cell as it was.", "In our tests the cohesive energies of 22 transition metals missed by 0.4 eV per atom on average, and a compound carries its elements' errors in proportion.", "The states at the Fermi level are averaged over about 0.1 eV.", "A label such as Zr1 counts that element's sites, in the structure's order.", "Our list of phases has no other structure of this formula, so none was compared."], "values": {"formation_energy_eV_per_atom": -0.941, "energy_above_hull_meV_per_atom": 0, "cohesive_energy_eV_per_atom": 5.35, "band_gap_eV": 0.0, "states_at_fermi_level_per_eV_per_atom": 0.32, "unenhanced_sommerfeld_coefficient_mJ_per_K2_per_mol_of_atoms": 0.76, "density_g_per_cm3": 10.32, "volume_Å3_per_atom": 17.43, "magnetic_order": "none", "formation_energy_with_spin_orbit_eV_per_atom": -0.94, "band_gap_with_spin_orbit_eV": 0.0, "states_at_fermi_level_with_spin_orbit_per_eV_per_atom": 0.3, "dimensions_of_bonding": 3, "is_polar": true, "nearest_neighbours_Å": {"Pd–Ga": 2.57, "Pd–Zn": 2.62, "Pt–Ga": 2.68, "Zr–Pt": 2.8}, "neighbours": {"Zr1": "4 Pt at 2.81 Å, 1 Pd at 2.89 Å, 2 Zn at 2.94 Å, 4 Ga at 3.10 Å and 2 Zr at 3.45 Å", "Zr2": "4 Pt (2 at 2.80 and 2 at 2.83 Å), 1 Pd at 2.88 Å, 4 Ga (2 at 3.00 and 2 at 3.08 Å), 2 Zn at 3.05 Å and 2 Zr at 3.45 Å", "Pd": "4 Ga at 2.57 Å, 2 Zn at 2.62 Å and 3 Zr (2 at 2.88 and 1 at 2.89 Å)", "Pt": "2 Ga at 2.68 and 2.69 Å, 1 Zn at 2.70 Å and 6 Zr (2 at 2.80, 2 at 2.81 and 2 at 2.83 Å)", "Zn": "2 Pd at 2.62 Å, 2 Pt at 2.70 Å and 6 Zr (2 at 2.94 and 4 at 3.05 Å)", "Ga": "2 Pd at 2.57 Å, 2 Pt at 2.68 and 2.69 Å and 6 Zr (2 at 3.00, 2 at 3.08 and 2 at 3.10 Å)"}, "shortest_distances_of_other_pairs_Å": {"Ga–Ga": 3.34, "Zn–Ga": 3.35, "Pd–Pd": 3.45, "Pt–Pt": 3.45, "Zn–Zn": 3.45}, "lowest_mixture_of_other_formulas": [{"formula": "ZrPtGa", "space_group": "P-62c", "share_of_atoms": 0.444, "formation_energy_eV_per_atom": -1.08, "structure_is_from": "the Materials Project"}, {"formula": "Zr3PdPt2Zn3", "space_group": "P-62m", "share_of_atoms": 0.333, "formation_energy_eV_per_atom": -0.824, "structure_is_from": "OQMD"}, {"formula": "ZrPdGa", "space_group": "P2_1/m", "share_of_atoms": 0.222, "formation_energy_eV_per_atom": -0.814, "structure_is_by_analogy": true}], "energy_above_that_mixture_meV_per_atom": -5}, "structure": {"cell": {"a": 3.453, "b": 12.543, "c": 7.242}, "sites": [["Zr", "2a", 0, 0, 0], ["Zr", "4d", 0, 0.1963, 0.3953], ["Pd", "2a", 0, 0, 0.6013], ["Pt", "4e", 0.5, 0.1677, 0.0956], ["Zn", "2b", 0.5, 0, 0.3283], ["Ga", "4e", 0.5, 0.133, 0.7293]], "relaxed_in": "r²SCAN", "before_relaxation": {"source": "a calculated one from the Open Quantum Materials Database", "space_group": "Amm2", "cell": {"a": 3.503, "b": 12.582, "c": 7.267}, "sites": [["Zr", "2a", 0, 0, 0], ["Zr", "4d", 0, 0.1977, 0.3922], ["Pd", "2a", 0, 0, 0.5985], ["Pt", "4e", 0.5, 0.1679, 0.0942], ["Zn", "2b", 0.5, 0, 0.3276], ["Ga", "4e", 0.5, 0.132, 0.7273]]}}, "notes_on_the_results": {"notes": ["The formation energy is relative to ω-Zr (lower in r²SCAN than its usual form), fcc Pd (ferromagnetic in r²SCAN, unlike the real metal; the moments lower that metal by about 10 meV per Pd atom), fcc Pt, hcp Zn and α-Ga.", "No lower state came from starting with parallel spins."]}, "run_times": {"relaxation_and_ground_state": ["The learned potential PET-MAD, first guess at the structure, which DFT may not use (9 atoms): 10 s on 4 vCPUs (AMD EPYC).", "r²SCAN single point, 5 runs (9 atoms): from 14 s (210 k-points, light settings) to 40 s (576 k-points) on 4 vCPUs (AMD EPYC), summing to 2.2 min.", "r²SCAN relaxation, 2 runs (9 atoms): 16 s (275 k-points, 5 steps) and 24 s (576 k-points, 4 steps) on 16 vCPUs (AMD EPYC).", "r²SCAN single point with band energies (9 atoms, 288 k-points, bands at 228 k-points): 18 s on 16 vCPUs (AMD EPYC).", "r²SCAN single point with density of states (9 atoms, 144 k-points, 1,152-point k-mesh for the density of states): 14 s on 16 vCPUs (AMD EPYC).", "r²SCAN+SOC single point with density of states (9 atoms, 144 k-points, 1,152-point k-mesh for the density of states): 54 s on 16 vCPUs (AMD EPYC).", "Together these used 43 vCPU-minutes."]}}